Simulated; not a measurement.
{"property": "core-level binding energies and their shifts (XPS)", "surface": "bare NiAl(110)", "species": "Si(OEt)4 (tetraethoxysilane), adsorbed whole. Its Si is bonded to 1 Ni of the surface; 3 of its O are each bonded to 1 Al of the surface.", "structure_from": "r²SCAN+rVV10 in our DFT code relaxed it, after a search with a learned potential. It's the lowest structure found in which the adsorbate stays whole, and its reactions, which may lead lower, weren't searched for. In that functional it lies at -1.57 eV from the clean slab and the free adsorbate.", "series": ["Core levels after adsorption of the compounds SiX4 on bare NiAl(110), changing the ligands", "Core levels after adsorption of Si(OEt)4 on bare silicides and aluminides, changing the compound"], "slab": "The slab was cut from the bulk crystal, with 4 atomic layers. The lowest 2 are held at the bulk's places. Here its cell has 32 Ni, 32 Al, Si, 8 C, 4 O and 20 H in all, on 0.92 nm², which makes 1.08 of the added species per nm².", "definition": "A binding energy is the energy that takes one electron out of that atom's core shell, with the other electrons relaxed and the nuclei held, as in the main line of an X-ray photoelectron spectrum (XPS). It counts from the Fermi level. For a shift from a gas, the clean face's work function is added. A shift is this line less the other, so that a positive one is a higher binding energy. Its initial-state part is the change in the depth of the shell's Kohn–Sham level without a hole, and its final-state part is the rest, which is negative where the hole is better screened. Satellites, multiplets and vibrations are left out.", "method": "Plane-wave PAW DFT in VASP 6.6.1, in r²SCAN, RPBE and PBEsol, all on that one structure, with a cutoff of 450 eV, real-space projectors, Gaussian smearing of 0.15 eV, a Γ-centred 3×3 mesh, and the Coulomb kernel cut off across the vacuum. The PAW files are Ni, Al_GW, Si_GW, C, O and H. Each energy is the difference of two self-consistent total energies, with and without the hole (ΔSCF). The hole is spherical and has no spin, and the rest of the core is frozen. The runs have no spin. The electron goes to the Fermi level. Our own classical correction, for a charge and its mirror image with the calculated dipole, takes out the repulsion of the hole's periodic images. Charges are Bader's, from critic2, and count the hole's own. They're only a rough guide to a shift, since a hole makes its atom's basin swell, and the border between two atoms of one element moves easily. So a species' gain of Bader electrons overstates what the hole draws from the slab, most of all where its atom is bonded to the surface. A bond here is a distance within about 0.4 Å of the sum of two covalent radii.", "scale": "The calculation gives only differences, so each functional is made to match one measured line of each element, which no shift depends on: Si 2p3/2 at 107.1 eV in SiH4 gas (our estimate from the 107.3 eV that Ozaki et al., 2016 give for Si 2p, which we take for the doublet's centre); O 1s at 539.9 eV in H2O gas (as given by Ozaki et al., 2016); C 1s at 290.84 eV in CH4 gas (as given by Wang and Chong, 2025); Ni 2p3/2 at 852.8 eV from the Fermi level in NiAl (as given by Hsu et al., 1988); Al 2p3/2 at 72.7 eV from the Fermi level in aluminium (as given by Preobrajenski et al., 2021).", "known_errors": "Our lab check was on faces of metals, clean and with atoms or small molecules. r²SCAN missed 19 measured shifts of the substrate's own top atoms by 0.07 eV on average, or 20% of their mean size (RPBE by 0.06 eV and PBEsol by 0.06 eV), and by 0.1 at most, and had the right sign in 15 of the 15 of 0.2 eV or more. It missed 34 binding energies by 0.20 eV on average, or 0.05% (RPBE by 0.26 eV and PBEsol by 0.27 eV), and by 0.7 at most. In a change of those from one species or surface to another it missed by 0.29 eV, or 23% of the changes' mean size. That met our own marks. It had no case like this one, with such a species on this sort of substrate, so these values' errors may be larger. The scale of Al is set in a metallic crystal, and carries over to other materials less well. On such scales r²SCAN's binding energies of gases were off from measurements by -0.1 to +0.1 eV for Sn, -1.2 to -0.3 eV for Ti, -1.1 to -0.3 eV for Cr, +0.3 to +0.4 eV for Fe and +0.2 to +0.9 eV for Co (at most 0.3%), and no other element was tested. A distance between such a line and another element's has that error too, and shifts between like compounds should be surer. On the molecules by which we chose the PAW files, r²SCAN's shifts differed on average from those of all-electron PySCF, whose whole core relaxes, by 0.18 eV for Si (7%; 6 molecules; 0.11 eV in the final-state part alone), 0.03 eV for O (2%; 8 molecules; 0.05 eV in the final-state part alone), 0.05 eV for C (1%; 10 molecules; 0.03 eV in the final-state part alone), 0.08 eV for Ni (8%; 3 molecules; 0.23 eV in the final-state part alone) and 0.15 eV for Al (6%; 6 molecules; 0.09 eV in the final-state part alone). In tests on Al, Cu or Ru, a line moved by 0.02 eV on average and 0.07 at most with the holes twice as far apart, at the same coverage (6 holes, in PBEsol); by 0.01 eV on average and 0.02 at most with a finer k-mesh (6 holes, in PBEsol); by 0.04 eV on average and 0.14 at most with a cutoff of 600 eV and exact projectors (6 holes, in r²SCAN). At the top of a tall species the holes' distance moved one by 0.11 eV. No thicker slab of a metal was tested. No shift of a surface species from a free molecule was checked against measurements, and such a one also has the error of the face's vacuum level. The lines are for this coverage, and include the field of the species in the other cells. In three PBEsol tests outside metals, a quarter of the coverage moved a line by 0.14 to 0.37 eV, or 14 to 27% of the species' change to the vacuum level. A line also depends on its structure: bonds 0.02 Å shorter moved one molecule's Hf 4f by 0.22 eV.", "doubts_on_the_structure": ["It counts as whole, but has 2 Si–O bonds stretched by over 18%, and so has gone part of the way to a reaction."], "substrate": {"about": "Its own lines are of a hole in a supercell of 128 atoms of the bulk crystal, at the slab's calculated lattice. The scales' crystals have lattices of their own, so even a pure metal's line can differ a little from the one that sets its scale.", "binding_energy_eV": {"Ni 2p3/2": {"r²SCAN": 852.87, "RPBE": 852.87, "PBEsol": 852.87}, "Al 2p3/2": {"r²SCAN": 72.42, "RPBE": 72.48, "PBEsol": 72.46}}, "clean_face's_work_function_eV": {"r²SCAN": 4.83, "RPBE": 4.62, "PBEsol": 4.81}, "work_function_with_the_species_in_r²SCAN_eV": 3.4}, "lines": [{"line": "Si 2p3/2", "atom": "Si1", "which_is": "Si in Si(OEt)4, bonded to 4 O, and to Ni of the surface", "atoms_like_it_with_itself": 1, "bond_lengths_ang": {"O": [1.66, 1.74, 1.92, 1.95], "surface Ni": [2.21]}, "height_over_the_clean_face's_outermost_heavy_atom_ang": 2.0, "binding_energy_eV": {"r²SCAN": 101.7, "RPBE": 101.65, "PBEsol": 101.64}, "shifts": [{"from": "free Si(OEt)4's Si bonded to 4 O", "eV": {"r²SCAN": -0.98, "RPBE": -1.04, "PBEsol": -0.91}, "initial-state_part_in_r²SCAN_eV": 1.89, "final-state_part_in_r²SCAN_eV": -2.87}], "in_r²SCAN": {"bader_charge_without_and_with_the_hole_e": [2.43, 2.09], "species'_gain_of_bader_electrons_with_the_hole": 0.96, "correction_for_the_hole's_images_already_included_eV": -0.02}}, {"line": "O 1s", "atom": "O2", "which_is": "O in Si(OEt)4, bonded to C and Si, and to Al of the surface", "atoms_like_it_with_itself": 2, "bond_lengths_ang": {"C": [1.44], "Si": [1.95], "surface Al": [1.85]}, "height_over_the_clean_face's_outermost_heavy_atom_ang": 1.9, "binding_energy_eV": {"r²SCAN": 531.7, "RPBE": 531.68, "PBEsol": 531.84}, "shifts": [{"from": "free Si(OEt)4's O bonded to C and Si", "eV": {"r²SCAN": -1.03, "RPBE": -1.14, "PBEsol": -1.01}, "initial-state_part_in_r²SCAN_eV": 1.61, "final-state_part_in_r²SCAN_eV": -2.64}], "in_r²SCAN": {"bader_charge_without_and_with_the_hole_e": [-1.43, -0.86], "species'_gain_of_bader_electrons_with_the_hole": 0.52, "range_of_the_like_atoms'_initial-state_shifts_from_this_one_eV": [0.0, 0.2], "correction_for_the_hole's_images_already_included_eV": -0.04}}, {"line": "O 1s", "atom": "O3", "which_is": "O in Si(OEt)4, bonded to C and Si, and to Al of the surface", "atoms_like_it_with_itself": 1, "bond_lengths_ang": {"C": [1.45], "Si": [1.74], "surface Al": [2.07]}, "height_over_the_clean_face's_outermost_heavy_atom_ang": 2.2, "binding_energy_eV": {"r²SCAN": 532.53, "RPBE": 532.47, "PBEsol": 532.61}, "shifts": [{"from": "free Si(OEt)4's O bonded to C and Si", "eV": {"r²SCAN": -0.2, "RPBE": -0.34, "PBEsol": -0.24}, "initial-state_part_in_r²SCAN_eV": 2.24, "final-state_part_in_r²SCAN_eV": -2.44}], "in_r²SCAN": {"bader_charge_without_and_with_the_hole_e": [-1.46, -0.87], "species'_gain_of_bader_electrons_with_the_hole": 0.52, "correction_for_the_hole's_images_already_included_eV": -0.05}}, {"line": "C 1s", "atom": "C4", "which_is": "C in Si(OEt)4, bonded to 2 H, O and C", "atoms_like_it_with_itself": 4, "bond_lengths_ang": {"H": [1.1, 1.1], "O": [1.43], "C": [1.51]}, "height_over_the_clean_face's_outermost_heavy_atom_ang": 3.6, "doubt": "With a hole in every cell the work function is under 2 eV, so the species probably draws too many electrons. In one such test, putting the holes twice as far apart cut those by 30%, and the line by 0.11 eV.", "binding_energy_eV": {"r²SCAN": 286.79, "RPBE": 286.75, "PBEsol": 286.74}, "shifts": [{"from": "free Si(OEt)4's C bonded to 2 H, O and C", "eV": {"r²SCAN": -0.38, "RPBE": -0.51, "PBEsol": -0.44}, "initial-state_part_in_r²SCAN_eV": 1.32, "final-state_part_in_r²SCAN_eV": -1.7}], "in_r²SCAN": {"bader_charge_without_and_with_the_hole_e": [0.48, -0.56], "species'_gain_of_bader_electrons_with_the_hole": 0.49, "range_of_the_like_atoms'_initial-state_shifts_from_this_one_eV": [-0.1, 0.25], "correction_for_the_hole's_images_already_included_eV": -0.16}}, {"line": "O 1s", "atom": "O5", "which_is": "O in Si(OEt)4, bonded to C and Si", "atoms_like_it_with_itself": 1, "bond_lengths_ang": {"C": [1.43], "Si": [1.66]}, "height_over_the_clean_face's_outermost_heavy_atom_ang": 3.4, "doubt": "With a hole in every cell the work function is under 2 eV, so the species probably draws too many electrons. In one such test, putting the holes twice as far apart cut those by 30%, and the line by 0.11 eV.", "binding_energy_eV": {"r²SCAN": 532.18, "RPBE": 532.12, "PBEsol": 532.25}, "shifts": [{"from": "free Si(OEt)4's O bonded to C and Si", "eV": {"r²SCAN": -0.56, "RPBE": -0.7, "PBEsol": -0.6}, "initial-state_part_in_r²SCAN_eV": 1.24, "final-state_part_in_r²SCAN_eV": -1.8}], "in_r²SCAN": {"bader_charge_without_and_with_the_hole_e": [-1.38, -0.8], "species'_gain_of_bader_electrons_with_the_hole": 0.58, "correction_for_the_hole's_images_already_included_eV": -0.12}}, {"line": "C 1s", "atom": "C6", "which_is": "C in Si(OEt)4, bonded to 3 H and C", "atoms_like_it_with_itself": 4, "bond_lengths_ang": {"H": [1.09, 1.09, 1.09], "C": [1.51]}, "height_over_the_clean_face's_outermost_heavy_atom_ang": 3.5, "doubt": "With a hole in every cell the work function is under 2 eV, so the species probably draws too many electrons. In one such test, putting the holes twice as far apart cut those by 30%, and the line by 0.11 eV.", "binding_energy_eV": {"r²SCAN": 285.05, "RPBE": 285.08, "PBEsol": 285.01}, "shifts": [{"from": "free Si(OEt)4's C bonded to 3 H and C", "eV": {"r²SCAN": -0.56, "RPBE": -0.68, "PBEsol": -0.62}, "initial-state_part_in_r²SCAN_eV": 1.23, "final-state_part_in_r²SCAN_eV": -1.79}], "in_r²SCAN": {"bader_charge_without_and_with_the_hole_e": [0.02, -1.12], "species'_gain_of_bader_electrons_with_the_hole": 0.46, "range_of_the_like_atoms'_initial-state_shifts_from_this_one_eV": [-0.08, 0.32], "correction_for_the_hole's_images_already_included_eV": -0.13}}, {"line": "Ni 2p3/2", "atom": "Ni7", "which_is": "surface Ni bonded to 6 Al and 4 Ni, and to Si of the species", "atoms_like_it_with_itself": 1, "bond_lengths_ang": {"Al": [2.35, 2.39, 2.44, 2.51, 2.52, 2.58], "Ni": [2.7, 2.71, 2.84, 3.08], "species Si": [2.21]}, "height_over_the_clean_face's_outermost_heavy_atom_ang": -0.2, "binding_energy_eV": {"r²SCAN": 853.32, "RPBE": 853.28, "PBEsol": 853.25}, "shifts": [{"from": "the substrate's own line", "eV": {"r²SCAN": 0.45, "RPBE": 0.41, "PBEsol": 0.38}, "initial-state_part_in_r²SCAN_eV": 0.33, "final-state_part_in_r²SCAN_eV": 0.12}], "in_r²SCAN": {"bader_charge_without_and_with_the_hole_e": [-2.02, -1.25], "correction_for_the_hole's_images_already_included_eV": 0.0}}, {"line": "Al 2p3/2", "atom": "Al8", "which_is": "surface Al bonded to 6 Ni and 3 Al, and to O of the species", "atoms_like_it_with_itself": 2, "bond_lengths_ang": {"Ni": [2.51, 2.51, 2.52, 2.56, 2.61, 2.63], "Al": [2.85, 2.93, 3.01], "species O": [1.85]}, "height_over_the_clean_face's_outermost_heavy_atom_ang": 0.2, "binding_energy_eV": {"r²SCAN": 72.79, "RPBE": 72.83, "PBEsol": 72.8}, "shifts": [{"from": "the substrate's own line", "eV": {"r²SCAN": 0.36, "RPBE": 0.36, "PBEsol": 0.35}, "initial-state_part_in_r²SCAN_eV": 0.34, "final-state_part_in_r²SCAN_eV": 0.02}], "in_r²SCAN": {"bader_charge_without_and_with_the_hole_e": [1.86, 0.55], "range_of_the_like_atoms'_initial-state_shifts_from_this_one_eV": [0.0, 0.31], "correction_for_the_hole's_images_already_included_eV": 0.0}}, {"line": "Al 2p3/2", "atom": "Al9", "which_is": "surface Al bonded to 6 Ni and 2 Al, and to O of the species", "atoms_like_it_with_itself": 1, "bond_lengths_ang": {"Ni": [2.5, 2.51, 2.51, 2.57, 2.68, 2.69], "Al": [2.9, 2.91], "species O": [1.89]}, "height_over_the_clean_face's_outermost_heavy_atom_ang": 0.2, "binding_energy_eV": {"r²SCAN": 72.88, "RPBE": 72.92, "PBEsol": 72.89}, "shifts": [{"from": "the substrate's own line", "eV": {"r²SCAN": 0.46, "RPBE": 0.45, "PBEsol": 0.44}, "initial-state_part_in_r²SCAN_eV": 0.48, "final-state_part_in_r²SCAN_eV": -0.02}], "in_r²SCAN": {"bader_charge_without_and_with_the_hole_e": [1.84, 0.53], "correction_for_the_hole's_images_already_included_eV": 0.0}}], "agreement_of_the_functionals": {"shifts_whose_sign_they_agree_on": 9, "shifts_whose_sign_they_disagree_on": 0, "their_mean_span": "0.10 eV, or 18% of the shifts' mean size"}, "clean_face's_top_atoms'_binding_energies_in_r²SCAN_eV": ["Al bonded to 6 Ni and 4 Al, 0.0 Å deep: 72.25", "Ni bonded to 6 Al and 4 Ni, 0.2 Å deep: 852.50", "Al bonded to 8 Ni and 6 Al, 2.1 Å deep: 72.27", "Ni bonded to 8 Al and 6 Ni, 2.1 Å deep: 852.83"], "structure": {"about": "In Å, with z along the outward normal. The atoms with lines are numbered, and the rest of the species and the slab's nearest atoms follow.", "cell_ang": [[11.43, 0.0, 0.0], [-5.715, 8.082, 0.0], [0.0, 0.0, 22.0]], "atoms": ["Si1 0.00 0.00 0.00", "O2 -1.30 1.46 -0.02", "O3 1.23 1.21 0.22", "C4 -1.91 -1.04 1.61", "O5 -0.59 -0.50 1.46", "C6 0.90 -3.37 1.55", "Ni7 -0.22 -0.22 -2.19", "Al8 -1.60 1.86 -1.80", "Al9 1.29 -2.16 -1.75", "C 1.75 -2.18 1.16", "O 1.23 -1.48 0.00", "H -0.10 -3.05 1.84", "H 1.36 -3.88 2.40", "H 0.82 -4.07 0.72", "H 2.77 -2.50 0.90", "H 1.81 -1.47 1.98", "C 2.03 1.24 2.53", "C 2.40 1.15 1.07", "H 2.93 1.10 3.13", "H 1.61 2.22 2.78", "H 1.31 0.48 2.81", "H 3.02 2.00 0.77", "H 2.95 0.24 0.83", "C -0.92 3.45 1.39", "C -1.76 2.21 1.12", "H -1.30 3.96 2.28", "H 0.12 3.19 1.55", "H -0.96 4.13 0.54", "H -1.74 1.54 1.98", "H -2.80 2.49 0.92", "C -2.22 -1.18 3.08", "H -2.18 -0.21 3.58", "H -3.22 -1.59 3.21", "H -1.50 -1.84 3.57", "H -1.96 -2.02 1.11", "H -2.64 -0.39 1.11", "Al 1.33 1.79 -1.76", "Al -1.60 -0.19 -4.09", "Al 1.30 -0.18 -4.03", "Al -1.60 -2.22 -2.00", "Ni 2.69 -4.20 -2.16", "Ni -0.09 3.84 -2.17", "Ni -0.12 -4.20 -2.16", "Ni -3.07 -0.20 -2.19", "Ni 2.85 -0.18 -2.22", "Ni -0.15 1.82 -3.97", "Ni -2.99 1.84 -4.03", "Ni -0.13 -2.19 -4.03", "Ni 2.71 -2.20 -4.04", "Al -4.44 1.85 -1.96", "Al 4.18 -2.24 -1.98", "Al 4.19 1.86 -1.98", "Al -1.56 3.86 -4.04", "Al 1.29 -4.22 -4.06", "Ni -3.02 -4.25 -2.14"]}, "run_times": ["the ground state of a slab in VASP, in PBEsol and then RPBE and then r²SCAN (97 atoms): 1,421 s on 16 vCPUs (AMD EPYC).", "a core hole of a slab in VASP, in PBEsol and then RPBE and then r²SCAN, 9 runs (97 atoms): 869 to 1,958 s each on 16 vCPUs (AMD EPYC, Intel Xeon)."]}